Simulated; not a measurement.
{"formula": "Pt3IrS8", "space_group": "R-3m", "property": "relaxed structure and formation energy", "method": {"name": "r²SCAN+rVV10", "program": "dft", "known_error": "On layered crystals in our tests, it missed measured formation enthalpies by 0.08 eV per atom and volumes by 1.9% on average. Its competing phases and elements may have used any of our builds. Put on one zero, their energies agreed within 0.13 meV per atom in nine of ten, but about one magnetic run in fifty ended in another state."}, "notes": ["A learned potential took the relaxation's first steps, and DFT finished it. No distortion of lower symmetry was looked for, except any that an order of spins or orbitals brings, so the crystal may be unstable against one.", "The values with spin–orbit coupling rest on a further run, with no atom moved. All the others leave it out.", "The hull is built from a list of measured and predicted phases of these elements, in the same method. Most of those were relaxed by a learned potential and then loosely by DFT, which in a few left the potential's cell as it was.", "In our tests the cohesive energies of 22 transition metals missed by 0.4 eV per atom on average, and a compound carries its elements' errors in proportion.", "The states at the Fermi level are averaged over about 0.1 eV.", "A label such as S1 counts that element's sites, in the structure's order.", "The formation energy is relative to fcc Pt, fcc Ir and orthorhombic S₈.", "Our list of phases has no other structure of this formula, so none was compared."], "structure": {"cell": {"a": 7.054, "c": 16.058}, "sites": [["Pt", "9d", 0.5, 0, 0.5], ["Ir", "3b", 0, 0, 0.5], ["S", "6c", 0, 0, 0.2433], ["S", "18h", 0.1652, 0.8348, 0.577]], "relaxed_in": "r²SCAN+rVV10", "before_relaxation": {"source": "a calculated one from the Alexandria database", "space_group": "R-3m", "cell": {"a": 7.151, "c": 17.111}, "sites": [["Pt", "9d", 0.5, 0, 0.5], ["Ir", "3b", 0, 0, 0.5], ["S", "6c", 0, 0, 0.2378], ["S", "18h", 0.165, 0.835, 0.5715]]}}, "values": {"formation_energy_eV_per_atom": -0.402, "energy_above_hull_meV_per_atom": 63, "cohesive_energy_eV_per_atom": 4.62, "band_gap_eV": 0.0, "states_at_fermi_level_per_eV_per_atom": 0.43, "unenhanced_sommerfeld_coefficient_mJ_per_K2_per_mol_of_atoms": 1.01, "density_g_per_cm3": 7.44, "volume_Å3_per_atom": 19.22, "magnetic_order": "none", "formation_energy_with_spin_orbit_eV_per_atom": -0.408, "band_gap_with_spin_orbit_eV": 0.0, "states_at_fermi_level_with_spin_orbit_per_eV_per_atom": 0.45, "dimensions_of_bonding": 2, "is_polar": false, "nearest_neighbours_Å": {"Ir–S": 2.37, "Pt–S": 2.38}, "neighbours": {"Pt": "6 S (2 at 2.38 and 4 at 2.39 Å) [PtS₆ octahedron, angles 84 to 96°]", "Ir": "6 S at 2.37 Å [IrS₆ octahedron, angles 85 to 95°]", "S1": "3 Pt at 2.38 Å", "S2": "1 Ir at 2.37 Å and 2 Pt at 2.39 Å"}, "shortest_distances_of_other_pairs_Å": {"Pt–Pt": 3.53, "Pt–Ir": 3.53}, "lowest_mixture_of_other_formulas": [{"formula": "PtS2", "space_group": "P-3m1", "share_of_atoms": 0.75, "formation_energy_eV_per_atom": -0.444, "structure_is_from": "the Materials Project"}, {"formula": "IrS2", "space_group": "Pnma", "share_of_atoms": 0.25, "formation_energy_eV_per_atom": -0.531, "structure_is_from": "the Materials Project"}], "energy_above_that_mixture_meV_per_atom": 63}, "notes_on_the_results": {"notes": ["Through its 6 S, Pt shares edges with 4 Pt and 2 Ir. Through its 6 S, Ir shares edges with 6 Pt.", "The strongest bonds, judged by their lengths, form layers, and the shortest contact between those is S–S at 3.52 Å.", "No lower state came from starting with parallel or opposed spins.", "Its Fermi level lies about 0.3 eV below a gap of about 0.7 eV, with 1 hole between them for every 12 atoms."]}, "run_times": {"relaxation_and_ground_state": ["The learned potential PET-MAD, first guess at the structure, which DFT may not use (12 atoms): 13 s on 4 vCPUs (Intel Xeon).", "r²SCAN+rVV10 single point, 4 runs (12 atoms): from 10 s (175 k-points, light settings) to 12 s (6×6×6 k-mesh, light settings) on 4 vCPUs (AMD EPYC), summing to 45 s.", "r²SCAN+rVV10 single point, 6 runs (spin-polarised, light settings): from 6 s (12 atoms, 175 k-points) to 28 s (24 atoms, 108 k-points) on 16 vCPUs (AMD EPYC), summing to 92 s.", "r²SCAN+rVV10 relaxation, 2 runs (12 atoms): 11 s (432 k-points, 4 steps) and 12 s (243 k-points, 7 steps) on 16 vCPUs (AMD EPYC).", "r²SCAN+rVV10 single point with band energies (12 atoms, 6×6×6 k-mesh, bands at 111 k-points): 8 s on 16 vCPUs (Intel Xeon).", "r²SCAN+rVV10 single point with density of states (12 atoms, 80 k-points, 640-point k-mesh for the density of states): 10 s on 16 vCPUs (AMD EPYC).", "r²SCAN+rVV10+SOC single point with density of states (12 atoms, 80 k-points, 640-point k-mesh for the density of states): 20 s on 16 vCPUs (AMD EPYC).", "Together these used 45 vCPU-minutes."]}}